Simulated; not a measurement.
{"formula": "V5CAs3", "space_group": "P6_3/mcm", "property": "phonon-limited electrical resistivity", "method": {"name": "An attempt at harmonic phonons and their coupling to each spin's electrons by linear response in PBEsol, without spin–orbit coupling", "program": "dft", "known_error": "It leaves out magnons and disorder of the spins, and in our tests it gave 0.24 to 0.79 times the measured resistivities of seven magnets that are ordered at 300 K, and Fe's current a polarisation of 21%, against 77% measured in a film (arXiv:2412.20531)."}, "notes": ["It's in PBEsol since we don't run r²SCAN's linear response on magnets.", "The remaining notes are on the crystal's structure and ground state.", "r²SCAN can give a metal moments that are too large, or that the real one lacks, and can choose the wrong order."], "values": {"resistivity_300K_microohm_cm": null}, "structure": {"cell": {"a": 7.119, "c": 5.237}, "sites": [["V", "4d", "1/3", "2/3", 0], ["V", "6g", 0.2235, 0, 0.25], ["C", "2b", 0, 0, 0], ["As", "6g", 0.5975, 0, 0.25]], "relaxed_in": "r²SCAN", "starting_structure": "a calculated one from the Materials Project"}, "ground_state": {"method": "r²SCAN", "program": "dft", "energy_above_hull_meV_per_atom": 134, "magnetic_order": "antiferromagnetic"}, "notes_on_the_results": {"notes": ["No value is given. PBEsol loses its moments, so the response would be of another state than the ground state's. Either state may be the real one."]}, "run_times": {"this_property": ["PBEsol single point, 2 runs (18 atoms): 35 s (60 k-points, spin-polarised) and 45 s (490 k-points) on 4 vCPUs (Intel Xeon).", "PBEsol single point (18 atoms, 490 k-points, spin-polarised): 41 s on 16 vCPUs (Intel Xeon).", "PBEsol relaxation (18 atoms, 189 k-points, 6 steps): 15 s on 16 vCPUs (Intel Xeon).", "Together these used 20 vCPU-minutes."]}}